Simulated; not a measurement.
{"formula": "Rb2PtI2Br4", "space_group": "I4/mmm", "property": "electric field gradients and quadrupole couplings", "method": {"name": "r²SCAN+rVV10", "program": "dft", "known_error": "In our tests on 74 crystals, 83 quadrupole couplings of various elements lay typically 10% from the measured ones, and within 25% four times in five, though small ones can be far off."}, "notes": ["The gradients are for atoms at rest. Vzz is the tensor's principal value of largest size. A coupling is the size of eQVzz/h, for the isotope's tabulated quadrupole moment Q (Stone, IAEA, INDC(NDS)-0833, 2021).", "Spin–orbit coupling is left out, which can move the gradients at and beside Pt and I. In our tests it moved some heavy elements' by next to nothing, and Bi's in Bi₂Se₃ by over half.", "The remaining notes are on the crystal's structure and ground state.", "With spin–orbit coupling a gap in r²SCAN+rVV10 is usually too narrow, so it needn't be nearer the real one than the gap without."], "caution": "The crystal's structure or ground state is in some doubt; see the notes after the results.", "structure": {"cell": {"a": 7.596, "c": 10.505}, "sites": [["Rb", "4d", 0, 0.5, 0.25], ["Pt", "2a", 0, 0, 0], ["I", "4e", 0, 0, 0.2546], ["Br", "8h", 0.2317, 0.2317, 0]], "relaxed_in": "r²SCAN+rVV10", "starting_structure": "a calculated one, made by putting other elements into a structure from the Materials Project or the Crystallography Open Database and relaxing it with the learned potential PET-OMat"}, "values": {"sites": {"Rb": {"Vzz_1e21_V_per_m2": 0.53, "asymmetry": 0.0, "isotope": "87Rb", "quadrupole_coupling_size_MHz": 1.72, "highest_NQR_line_MHz": 0.861}, "Pt": {"Vzz_1e21_V_per_m2": null}, "I": {"Vzz_1e21_V_per_m2": 81.5, "asymmetry": 0.0, "isotope": "127I", "quadrupole_coupling_size_MHz": 1356, "highest_NQR_line_MHz": 407}, "Br": {"Vzz_1e21_V_per_m2": 55.5, "asymmetry": 0.04, "Vzz_axis": "at right angles to c (towards a neighbouring Pt)", "isotope": "79Br", "quadrupole_coupling_size_MHz": 414, "highest_NQR_line_MHz": 207}}}, "ground_state": {"method": "r²SCAN+rVV10", "program": "dft", "energy_above_hull_meV_per_atom": 9, "magnetic_order": "none"}, "notes_on_the_results": {"notes": ["In 10²¹ V/m², Vzz comes out as −1.89 (asymmetry 0.00) at Pt. That isn't given as a value, since it's what is left of large parts that cancel, on which our codes have disagreed.", "Among the atoms of Br, Vzz lies along 2 different directions.", "By Löwdin's projections, Br's p orbital along the axis of Vzz holds 1.49 electrons, and the two across it 1.96 each on average. These counts move charge from anions to cations, so they compare only between sites with like neighbours, and to about 0.03 electron. In our tests such counts followed large changes of a gradient, but not always those of about 10%.", "The remaining notes are on the crystal's structure and ground state.", "The crystal's relaxation moved far from the starting structure.", "In our tests on compounds of Rh, Ir, Pd, Pt or Au with oxygen or a halogen, so narrow a gap in r²SCAN+rVV10 was typically 45 to 65% narrower than HSE06's, which may itself be too wide."]}, "run_times": {"this_property": ["r²SCAN+rVV10 single point with electric field gradients (9 atoms, 5×5×5 k-mesh): 16 s on 4 vCPUs (Intel Xeon).", "r²SCAN+rVV10 single point (9 atoms, 5×5×5 k-mesh): 30 s on 4 vCPUs (Intel Xeon).", "Together these used 3.1 vCPU-minutes."]}}